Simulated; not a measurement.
{"formula": "Ag2In2TeSe3", "space_group": "C2", "property": "point defect", "of": {"defect": "Co on In's site"}, "method": {"name": "HSE06 supercell at one k-point, with the atoms held where r²SCAN+rVV10 left them after a search in PBEsol, and corrected for its size", "program": "VASP 6.6.1, with our DFT code for the band gap and the permittivities, and pydefect 0.10.1 for the correction", "known_error": "Twelve levels of V to Ni in five semiconductors, none an oxide or halide, lay 0.2 eV too near the valence band on average and up to 0.75."}, "notes": ["Where Co has a partly filled d or f shell, its levels are less sure, since its structures and spins come from semilocal functionals, and a hybrid too can misplace such a shell.", "An electron that might trap itself beside it wasn't sought. Only the nearest neighbours are listed, so longer bonds may be left out.", "The remaining notes are on the crystal's structure and ground state.", "r²SCAN+rVV10 puts Cu's and Ag's filled d levels too high, so such a compound's gap is typically 0.6 to 1.1 eV too narrow, and can close."], "caution": "Some of these results are doubtful; see the notes after them.", "structure": {"cell": {"a": 13.485, "b": 6.165, "c": 6.248, "beta": 116.81}, "sites": [["Ag", "4c", 0.1331, 0, 0.8679], ["In", "4c", 0.1272, 0.5196, 0.3848], ["Te", "2a", 0, 0.2526, 0], ["Se", "2b", 0, 0.7603, 0.5], ["Se", "4c", 0.2507, 0.2659, 0.7412]], "relaxed_in": "r²SCAN+rVV10", "starting_structure": "a calculated one from the Open Quantum Materials Database"}, "values": {"host_band_gap_eV": 0.93, "stable_charges": [0, -1], "further_charges_may_be_stable": true, "transition_levels": [{"charges": "0/-1", "above_valence_band_eV": null, "below_conduction_band_eV": null}]}, "ground_state": {"method": "r²SCAN+rVV10", "program": "our DFT code", "energy_above_hull_meV_per_atom": 8, "magnetic_order": "none"}, "notes_on_the_results": {"notes": ["Charges from +2 to −2 were calculated, in a supercell of 48 atoms whose images lie 11.5 Å apart. There, at one mean-value k-point, away from Γ, VASP relaxed 25 defect structures with PBEsol, and then, with r²SCAN+rVV10, the best at each charge that the defect held. A relaxation stops, often at its first step in the second functional, once it is predicted to gain under 4 meV more in the first or 8 meV in the second, and that gain is counted. One that runs out of steps may have up to 50 meV left. The size correction (after Kumagai and Oba) uses a static permittivity of 10.2 to 10.9 by axis, from our DFT code's perturbation theory with r²SCAN. That functional gives this crystal a direct gap of only 0.44 eV, so the permittivity is a rough one, from a coarse k-mesh that avoids the points of high symmetry.", "VASP then ran HSE06 on four of the defect's structures and on the perfect cell, with the atoms held. Those are the states that were stable in r²SCAN or might become so, with any other spin that lay lowest in PBEsol but that neither of the two could hold, and the hybrid hasn't tested any other charge. The valence-band top is the perfect cell's highest level, moved by r²SCAN's step from its k-point to the true top, and the gap of 0.9 eV is HSE06's by our DFT code. These values leave out spin–orbit coupling, which narrows the ground state's gap by 0.08 eV.", "As the Fermi level rises through the gap, the defect's charge goes from 0 to −1. (0/−1) isn't settled: at a charge of 0, a further hole may well be held like the one before it, but this method can't show by how much. It isn't known whether the defect can turn positive.", "Counting from the valence-band top, the study from r²SCAN+rVV10's energies, in the same gap, has (0/−1) at 0.41 eV.", "At a charge of −1, with three unpaired electrons and 91% of the atoms' spin on one Co, it has 3 Se at 2.38 Å and 1 Te at 2.58 Å, where In had 3 Se at 2.61 Å and 1 Te at 2.78 Å.", "In HSE06 some of the charge is in a band at a charge of +1, so that state is left out.", "At a charge of 0, HSE06 leaves a force of 0.8 eV/Å, net of any in the perfect cell, on an atom of a localised state that misses being stable by 0.08 eV, so that state might gain up to some tenths of an eV by relaxing.", "These further numbers aren't settled. By HSE06's own states, at +2, +1, 0 and −1, (0/−1) lies 0.03 eV inside the valence band. The energy of so spread a hole depends on the cell. At its one k-point, the perfect crystal's highest filled level lies 0.18 eV below the valence-band top, and the hole gains up to 0.09 eV by exchange with itself."]}, "run_times": {"this_property": ["Our DFT code, r²SCAN single point, 2 runs (8 atoms): 10 s (36 k-points) and 22 s (180 k-points) on 4 vCPUs (AMD EPYC).", "Our DFT code, r²SCAN single point with band energies (8 atoms, 96 k-points, bands at 180 k-points): 14 s on 16 vCPUs (AMD EPYC).", "Our DFT code, r²SCAN single point with band energies, 3 runs (8 atoms, 96 k-points): from 13 s (bands at 6 k-points) to 16 s (bands at 15 k-points) on 4 vCPUs (AMD EPYC), summing to 43 s.", "Our DFT code, HSE06 single point with band energies (8 atoms, 75 k-points, bands at 1 k-point): 2.5 min on 16 vCPUs (AMD EPYC).", "Our DFT code, HSE06 single point (8 atoms, 75 k-points): 1.9 min on 16 vCPUs (AMD EPYC).", "Our DFT code, r²SCAN single point with band energies (8 atoms, 75 k-points, bands at 4 k-points): 13 s on 4 vCPUs (AMD EPYC).", "Our DFT code, r²SCAN DFPT permittivity and Born charges with their ground state (8 atoms, 32 k-points): 1.9 min on 16 vCPUs (AMD EPYC).", "Our DFT code, r²SCAN DFPT Γ-point phonons with their ground state (8 atoms, 32 k-points): 12 min on 16 vCPUs (AMD EPYC).", "pydefect, finite-size charge corrections, 30 runs: 2 to 3 s each on 4 vCPUs, summing to 66 s.", "Its runs, timed or not, include those on the perfect crystal, and the semilocal search for the defect's structures."]}}